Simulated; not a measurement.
{"formula": "YSc5Ga3", "space_group": "P6_3/mcm", "property": "orbital make-up of the electronic states", "method": {"name": "r²SCAN, with Löwdin's projections of the states", "program": "our DFT code", "known_error": "In our tests on 61 crystals, our DFT code and VASP agreed within 0.05 eV on a centre and 1 point on a share nine times in ten, but another choice of orbitals often changes a share by 10 to 60% of itself, and typically moves a centre by 0.1 eV, or by 0.3 for an early metal's d and 0.7 for a metal's p."}, "notes": ["Our DFT code projects the states on free atoms' orbitals, made orthogonal by Löwdin's method, and our own script averages over energy, so counts and shares are approximate.", "A shell's centre is the mean energy of the middle 80% of its filled states, over all its element's atoms, and its marks are the means around their 10% and 90% points. Its count includes its share of the bonds, so a formally empty shell has one too.", "Energies are from the Fermi level, and states are counted down to −17 eV. A shell may have gaps between its marks, so its centre is a mean and needn't be a level. Weight in a distant band can pull a mark far out, and the centre too.", "Densities of states are of both spins, and are converged to about 5%, except beside narrow peaks and in dips. Those at the Fermi level are averaged over about 0.1 eV, so beside a steep edge they take in its tail.", "The rest of the states lies in shells that aren't named, such as most elements' outer s, or in no orbital, as between the atoms. Most metals' empty p shells aren't projected on, so their neighbours' counts and shares take in part of that weight.", "The d shells of Y and Sc are wide enough to take in part of the neighbours' states, so their weight in the filled states and at the Fermi level can be too high."], "caution": "The crystal's structure or ground state is in some doubt; see the notes after the results.", "values": {"filled_shells": {"Y 4d": {"electrons_per_atom": 2.2, "centre_eV": -1.69, "lower_mark_eV": -5.3, "upper_mark_eV": -0.3}, "Sc 3d": {"electrons_per_atom": 1.8, "centre_eV": -1.33, "lower_mark_eV": -4.2, "upper_mark_eV": -0.2}, "Ga 4s": {"electrons_per_atom": 1.2, "centre_eV": -6.41, "lower_mark_eV": -7.3, "upper_mark_eV": -4.5}, "Ga 4p": {"electrons_per_atom": 2.8, "centre_eV": -1.86, "lower_mark_eV": -3.5, "upper_mark_eV": -0.8}}, "states_at_the_fermi_level_per_eV_per_atom": 0.85, "mean_states_per_eV_per_atom_in_ranges_from_the_fermi_level": {"−1.5 to 0 eV": 0.81, "−0.3 to 0 eV": 0.74, "0 to 0.3 eV": 0.84, "0 to 1.5 eV": 0.88}, "shares_at_the_fermi_level_percent": {"Sc 3d": 76, "Y 4d": 12, "Ga 4p": 7, "the rest": 5}, "states_at_the_fermi_level_per_eV_per_atom_of_its_element": {"Y 4d": 0.9, "Sc 3d": 1.16, "Ga 4s": 0.007, "Ga 4p": 0.17}}, "structure": {"cell": {"a": 8.398, "c": 6.261}, "sites": [["Y", "2b", 0, 0, 0], ["Sc", "4d", "1/3", "2/3", 0], ["Sc", "6g", 0.3401, 0, 0.25], ["Ga", "6g", 0.6668, 0, 0.25]], "relaxed_in": "r²SCAN", "starting_structure": "a calculated one from the Alexandria database"}, "ground_state": {"method": "r²SCAN", "program": "our DFT code", "energy_above_hull_meV_per_atom": 44, "magnetic_order": "ferromagnetic"}, "notes_on_the_results": {"notes": ["Within 1.5 eV of the Fermi level the density of states, per eV and atom and averaged over about 0.1 eV, is highest (1.35) at −1.00 eV. It stays above half of that from −1.88 to −0.78 eV, which reaches beyond those 1.5 eV. Within 1.5 eV of the Fermi level it is lowest (0.47) at −0.55 eV.", "The remaining notes are on the crystal's structure and ground state.", "DFT often gives a metal weak moments that the real one lacks, so this one's may not be real."]}, "run_times": {"this_property": ["Our DFT code, r²SCAN single point with density of states (18 atoms, 150 k-points, 891-point k-mesh for the density of states, spin-polarised): 1.7 min on 16 vCPUs (AMD EPYC)."]}}